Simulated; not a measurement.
{"formula": "Y4Ag3Sn", "space_group": "I4/mmm", "property": "Mössbauer parameters", "of": {"nucleus": "119Sn"}, "method": {"name": "r²SCAN", "program": "dft", "known_error": "In our tests its isomer shifts missed 27 measured ones by 0.12 mm/s on average, and its splittings were typically a quarter off, and too large for tin(II)."}, "notes": ["The parameters are for atoms at rest. Velocities are for the γ ray of 23.87 keV. The splitting has the sign of eQVzz, for the excited level's tabulated quadrupole moment Q of −132 mb (Stone, IAEA, INDC(NDS)-0833, 2021).", "The isomer shift is against CaSnO₃ or SnO₂, from the density at the nucleus by a straight line that is fitted to the measured shifts of 27 sites. How well it ranks similar crystals hasn't been tested.", "Spin–orbit coupling is left out, which can move the gradients at and beside Sn. In our tests it moved some heavy elements' by next to nothing, and Bi's in Bi₂Se₃ by over half."], "structure": {"cell": {"a": 5.161, "c": 14.801}, "sites": [["Y", "8g", 0, 0.5, 0.1291], ["Ag", "2a", 0, 0, 0], ["Ag", "4e", 0, 0, 0.2443], ["Sn", "2b", 0, 0, 0.5]], "relaxed_in": "r²SCAN", "starting_structure": "a calculated one from the Alexandria database"}, "values": {"sites": {"Sn": {"isomer_shift_mm_per_s": 1.84, "quadrupole_splitting_mm_per_s": 0.18, "Vzz_1e21_V_per_m2": -2.18, "asymmetry": 0, "Vzz_axis": "along c"}}}, "ground_state": {"method": "r²SCAN", "program": "dft", "energy_above_hull_meV_per_atom": 47, "magnetic_order": "none"}, "notes_on_the_results": {"notes": ["By Löwdin's projections, Sn's valence shell holds 1.39 s and 3.44 p electrons, of which the p orbital along the axis of Vzz holds 1.13 electrons, and the two across it 1.16 each on average. These counts move charge from anions to cations, so they compare only between sites with like neighbours, and to about 0.03 electron. In our tests an imbalance of under 0.2 electron followed the gradient poorly. In a few test crystals an s electron was worth about +3.6 mm/s of shift, and a p electron −0.4."]}, "run_times": {"this_property": ["r²SCAN single point with electric field gradients (8 atoms, 2,048 k-points): 12 s on 16 vCPUs (AMD EPYC).", "r²SCAN single point with electric field gradients (8 atoms, 972 k-points): 16 s on 4 vCPUs (AMD EPYC).", "r²SCAN single point (8 atoms, 512 k-points): 19 s on 4 vCPUs (AMD EPYC).", "Together these used 5.5 vCPU-minutes."]}}